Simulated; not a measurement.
{"material": "amorphous Si₆₃N₁₉H₁₀O₈ at 2.493 g/cm³", "family": "covalent amorphous films", "design": {"base": "Si", "second": "O", "second_percent": 8, "third": "H", "third_percent": 10, "fourth": "N", "fourth_percent": 19, "packing": 100}, "nominal_atomic_percent": {"H": 10.0, "N": 19.0, "O": 8.0, "Si": 63.0}, "method": "One cell of this glass, which learned potentials quenched from the melt and DFT then relaxed. One cell's values scatter about the glass's. Springs hindered gas molecules from forming while it was hot, and O from bonding to C or H. The density is an input. So fast a quench leaves far more dangling bonds than a real film has, and the composition may really crystallise or unmix. VASP then calculated the cells in r²SCAN+rVV10 at one k-point, without spin. A cell counts as relaxed if no force is over 0.15 eV/Å. A learned potential proposes how the ions follow a strain or a field, and directions in which it slides are pinned. That can leave one cell's modulus a fifth too high. The moduli are Voigt's averages, an upper bound. Neighbours are counted within 0.4 Å of the sum of their covalent radii but not across four-membered rings, and their means are over the atoms other than hydrogen. The mean bond length averages each kind of bond's median, and leaves out bonds to hydrogen. The formation energy is from the elements' crystals and molecules, whose runs had their own cutoff and k-meshes, with no correction. The electrons' responses are plain r²SCAN's. The spectrum is of independent electrons on a finer mesh, with the empty bands raised by HSE06's shift. The index is at 633 nm, from ε∞ in a finite field, with that spectrum's dispersion. A defect's absorption can pull a cell's index below √ε∞.", "check_against_measurements": {"summary": "Against measurements on deposited films, at their measured densities, this method's mean error, and its root-mean-square error in a change, were: Young's modulus 15% high and 31% (9 cases, and 4 with no value); index 31% high and 76% (10 cases, and 7 with no value); dielectric constant κ 4% low and 23% (13 cases, and 1 with no value). Over amorphous materials of all sorts, they were 1% high and 2% for 50 bond lengths, and 1% high and 13% for 53 coordination numbers. The index did no better than predicting no change. No formation energy or thermal conductivity was compared.", "properties": {"Young's modulus": {"bar": "missed, with an error in a change of 31%, against a bar of 22% and 143% for predicting no change", "least_change_taken_as_resolved": "37%"}, "dielectric constant κ": {"bar": "missed, with an error in a change of 23%, against a bar of 15% and 40% for predicting no change", "least_change_taken_as_resolved": "27%"}, "mean bond length": {"bar": "missed, with an error in a change of 2.7% among films, against a bar of 2% and 22% for predicting no change", "least_change_taken_as_resolved": "4%"}, "mean coordination number": {"bar": "missed, with an error in a change of 13% (15% among films), against a bar of 10% and 69% for predicting no change", "least_change_taken_as_resolved": "17%"}}, "failed": {"refractive index": "an error in a change of 76%, against a bar of 3.5% and 18% for predicting no change"}}, "atoms_in_the_cell": {"H": 11, "N": 21, "O": 9, "Si": 69}, "density_g_per_cm3": 2.493, "youngs_modulus_gpa": 130.039, "mean_coordination": 3.667, "mean_bond_length_angstrom": 2.063, "formation_energy_ev_per_atom": -0.499, "pressure_gpa": 1.599, "static_dielectric_constant": 11.98, "refractive_index": 3.316, "bulk_modulus_gpa": 87.519, "shear_modulus_gpa": 51.917, "electronic_dielectric_constant": 8.904, "hse06_gap_between_levels_at_gamma_ev": 1.21, "failures": [], "structure_from_the_learned_potential": {"cubic_cell_side_angstrom": 11.672, "positions_angstrom": {"H": [[9.096, 0.205, 7.628], [5.812, 10.496, 9.914], [9.783, 9.553, 2.696], [9.052, 0.408, 5.692], [1.158, 4.425, 10.121], [3.493, 11.29, 0.843], [9.892, 10.025, 8.749], [1.281, 7.585, 4.38], [4.358, 7.776, 6.148], [1.488, 1.362, 5.108], [10.838, 4.199, 4.493]], "N": [[3.38, 6.096, 4.457], [2.428, 10.745, 6.94], [1.632, 6.305, 0.194], [8.645, 11.14, 1.17], [4.673, 2.269, 1.305], [4.512, 3.738, 3.797], [11.341, 4.004, 6.931], [11.504, 4.286, 0.765], [6.113, 0.101, 0.505], [2.098, 4.567, 2.409], [5.165, 10.563, 7.555], [11.316, 10.789, 6.004], [4.0, 6.478, 1.709], [1.201, 11.561, 2.862], [3.268, 9.104, 8.974], [10.228, 0.264, 3.461], [11.0, 0.828, 0.836], [7.732, 10.736, 3.804], [0.252, 2.478, 2.977], [1.652, 3.92, 5.085], [4.92, 10.537, 2.931]], "O": [[3.457, 4.329, 0.043], [3.167, 1.641, 3.354], [8.175, 10.355, 10.474], [0.597, 9.606, 8.407], [0.453, 0.602, 8.087], [11.11, 1.85, 5.431], [1.877, 2.412, 0.824], [5.885, 1.275, 3.514], [3.391, 0.134, 9.333]], "Si": [[9.118, 7.56, 1.206], [0.445, 5.285, 11.108], [8.461, 1.741, 10.136], [11.622, 11.647, 11.09], [2.18, 0.601, 4.074], [9.081, 10.849, 2.774], [3.585, 10.6, 8.232], [2.825, 5.44, 1.091], [6.115, 11.323, 3.934], [0.229, 8.36, 3.655], [4.186, 7.163, 3.326], [3.243, 10.829, 5.403], [6.031, 4.572, 4.109], [2.091, 7.767, 11.058], [6.58, 4.925, 6.307], [9.849, 4.062, 7.699], [0.751, 10.867, 7.334], [4.705, 5.127, 7.628], [0.642, 1.523, 9.469], [9.263, 0.988, 0.617], [6.552, 8.492, 6.034], [1.02, 9.66, 0.241], [8.473, 7.639, 3.471], [8.696, 5.833, 11.415], [6.5, 5.362, 10.913], [1.103, 4.662, 6.576], [2.903, 4.505, 3.955], [9.567, 5.656, 4.492], [3.379, 2.674, 0.201], [5.341, 11.528, 6.088], [3.466, 6.571, 6.13], [1.657, 8.392, 8.861], [10.466, 6.67, 10.154], [1.546, 9.895, 2.477], [3.646, 9.449, 3.532], [6.457, 3.086, 10.309], [8.284, 2.732, 1.71], [10.758, 7.09, 6.285], [6.54, 10.276, 8.64], [10.66, 8.564, 11.496], [4.618, 2.208, 3.015], [5.638, 6.641, 1.046], [7.28, 8.003, 8.251], [8.283, 9.456, 4.913], [10.646, 6.63, 2.677], [11.516, 0.856, 2.476], [8.179, 3.66, 3.906], [0.964, 3.431, 1.752], [0.133, 3.081, 4.61], [9.368, 6.517, 8.056], [10.418, 0.407, 5.19], [5.669, 8.84, 0.216], [7.816, 0.475, 8.311], [4.836, 10.763, 1.2], [7.96, 6.711, 5.992], [7.339, 10.543, 0.209], [9.828, 10.253, 10.207], [10.618, 9.266, 5.405], [3.082, 1.752, 9.649], [10.35, 2.972, 9.722], [4.88, 2.903, 8.507], [6.2, 1.867, 0.589], [9.866, 3.895, 0.244], [8.077, 3.165, 6.261], [4.197, 8.185, 10.157], [6.45, 6.627, 3.167], [1.378, 6.889, 7.044], [5.607, 6.616, 9.162], [6.356, 1.753, 7.02]]}}, "structure_relaxed_by_dft": {"cubic_cell_side_angstrom": 11.672, "positions_angstrom": {"H": [[9.065, 0.306, 7.62], [6.036, 9.583, 9.479], [9.801, 9.552, 2.697], [8.968, 0.29, 5.71], [1.176, 4.349, 10.167], [3.47, 11.306, 0.812], [9.938, 10.197, 8.723], [1.27, 7.562, 4.328], [4.34, 7.806, 6.211], [1.424, 1.449, 5.159], [10.854, 4.289, 4.445]], "N": [[3.419, 6.131, 4.456], [2.381, 10.774, 6.952], [1.658, 6.301, 0.178], [8.63, 11.12, 1.154], [4.623, 2.22, 1.299], [4.522, 3.768, 3.744], [11.446, 3.826, 6.72], [11.478, 4.285, 0.788], [6.102, 0.096, 0.447], [2.082, 4.608, 2.434], [5.074, 10.75, 7.506], [11.292, 10.767, 6.018], [4.001, 6.508, 1.71], [1.162, 11.622, 2.894], [3.291, 9.128, 8.958], [10.178, 0.258, 3.467], [10.977, 0.846, 0.872], [7.708, 10.717, 3.805], [0.207, 2.529, 3.093], [1.719, 3.969, 5.116], [4.899, 10.583, 2.924]], "O": [[3.457, 4.323, 0.084], [3.167, 1.669, 3.422], [8.197, 10.438, 10.426], [0.603, 9.585, 8.422], [0.39, 0.587, 8.114], [10.967, 1.806, 5.443], [1.831, 2.436, 0.904], [5.911, 1.306, 3.462], [3.349, 0.128, 9.405]], "Si": [[9.041, 7.669, 1.182], [0.468, 5.252, 11.128], [8.418, 1.719, 10.121], [11.646, 11.655, 11.155], [2.113, 0.678, 4.116], [9.063, 10.832, 2.757], [3.544, 10.651, 8.242], [2.83, 5.454, 1.116], [6.111, 11.358, 3.919], [0.237, 8.378, 3.607], [4.202, 7.21, 3.32], [3.176, 10.885, 5.413], [6.023, 4.603, 4.088], [2.135, 7.754, 11.039], [6.504, 4.879, 6.31], [9.97, 3.944, 7.618], [0.708, 10.863, 7.351], [4.67, 5.122, 7.661], [0.624, 1.499, 9.486], [9.239, 0.992, 0.638], [6.659, 8.59, 6.262], [1.039, 9.636, 0.253], [8.452, 7.678, 3.439], [8.703, 5.894, 11.409], [6.499, 5.383, 10.907], [1.208, 4.625, 6.639], [2.921, 4.54, 3.954], [9.598, 5.751, 4.497], [3.316, 2.673, 0.236], [5.246, 0.006, 6.031], [3.498, 6.575, 6.133], [1.688, 8.393, 8.869], [10.525, 6.629, 10.155], [1.534, 9.959, 2.495], [3.633, 9.497, 3.546], [6.449, 3.102, 10.32], [8.273, 2.745, 1.721], [10.861, 7.052, 6.211], [6.551, 10.082, 8.173], [10.659, 8.562, 11.458], [4.606, 2.221, 3.008], [5.642, 6.664, 1.033], [7.683, 7.762, 8.402], [8.315, 9.452, 4.917], [10.63, 6.657, 2.618], [11.467, 0.926, 2.533], [8.18, 3.715, 3.94], [0.915, 3.458, 1.848], [0.07, 3.137, 4.836], [9.629, 6.315, 8.03], [10.334, 0.355, 5.195], [5.662, 8.87, 0.197], [7.75, 0.408, 8.288], [4.814, 10.786, 1.181], [7.885, 6.653, 6.188], [7.343, 10.543, 0.156], [9.846, 10.295, 10.193], [10.646, 9.258, 5.359], [3.05, 1.751, 9.684], [10.335, 2.934, 9.715], [4.852, 2.906, 8.543], [6.163, 1.864, 0.582], [9.826, 3.938, 0.252], [8.083, 3.165, 6.272], [4.259, 8.205, 10.109], [6.452, 6.653, 3.148], [1.402, 6.873, 7.067], [5.696, 6.633, 9.111], [6.335, 1.789, 7.037]]}}, "run_times": ["melt and quenches on learned NEPs in LAMMPS, and an anneal on PET-MAD-S 1.6, 6 runs (109 to 111 atoms): 4,885 to 5,102 s each on 4 vCPUs (AMD EPYC).", "r²SCAN+rVV10 relaxation in VASP, 6 runs (109 to 111 atoms): 601 to 2,255 s each on 16 vCPUs (AMD EPYC).", "r²SCAN response to a field in VASP, 4 runs (109 to 111 atoms): 1,750 to 3,831 s each on 16 vCPUs (AMD EPYC).", "a step, with no result: 6,689 s on 16 vCPUs (AMD EPYC).", "r²SCAN+rVV10 force constants in VASP, 4 runs (109 to 111 atoms): 653 to 1,006 s each on 16 vCPUs (AMD EPYC).", "r²SCAN+rVV10 elastic constants in VASP, 6 runs (109 to 111 atoms): 1,196 to 1,731 s each on 16 vCPUs (AMD EPYC).", "HSE06 levels in VASP, 4 runs (109 to 111 atoms): 114 to 180 s each on 16 vCPUs (AMD EPYC, Intel Xeon).", "r²SCAN optical spectrum in VASP, 4 runs (109 to 111 atoms): 490 to 871 s each on 16 vCPUs (AMD EPYC)."]}